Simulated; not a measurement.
{"formula": "LaMg2NbN4", "space_group": "Pmn2_1", "property": "Seebeck coefficient against doping and temperature", "of": {"carriers": "holes"}, "method": {"name": "Boltzmann equation at a constant relaxation time, on HSE06's bands with spin–orbit coupling, as our own script fitted them to its levels and r²SCAN's", "program": "The DFT code and BoltzTraP2 26.3.1", "known_error": "In our only tests with gaps over 1 eV in r²SCAN, on three oxides and TiCoSb, whose gaps reach 2.2 eV, it fell short of all 14 measured coefficients, typically by a third."}, "notes": ["BoltzTraP2 interpolated the bands from 217 k-points that symmetry leaves distinct, and misses further points near the edges by about 1 meV.", "Each mass is that of one parabolic band with as many holes and the same conductivity or Seebeck coefficient.", "The values without an axis are for grains of all orientations side by side.", "While one sign of carrier conducts, the coefficient depends on how the relaxation time changes with energy, and not on its length. The second set of values has scattering in proportion to the density of states, which in doped crystals missed measurements by more, nearly always falling short, and sometimes had the wrong sign.", "Doping only moves the Fermi level in the static crystal's bands, which is crude at 10²¹ per cm³. Phonon drag and polarons are left out, and whether the crystal can be so doped or so heated isn't calculated.", "The remaining notes are on the crystal's structure and ground state.", "The gap in r²SCAN is typically 20 to 30% too narrow, by our tests."], "caution": "Some of these results are doubtful; see the notes after them.", "structure": {"cell": {"a": 7.4, "b": 5.938, "c": 5.465}, "sites": [["La", "2a", 0, 0.1776, 0], ["Mg", "4b", 0.2493, 0.3316, 0.4846], ["Nb", "2a", 0, 0.8056, 0.4797], ["N", "2a", 0, 0.1352, 0.5322], ["N", "2a", 0, 0.786, 0.1245], ["N", "4b", 0.2162, 0.6608, 0.6055]], "relaxed_in": "r²SCAN", "starting_structure": "a calculated one from the Alexandria database"}, "values": {"net_doping_per_cm3": [1e+18, 1e+19, 1e+20, 1e+21], "seebeck_coefficient_microvolt_per_K": {"300 K": [637, 439, 246, 92], "600 K": [736, 537, 341, 162], "900 K": [791, 593, 395, 205]}, "seebeck_coefficient_with_scattering_by_density_of_states_microvolt_per_K": {"300 K": [580, 383, 192, 40], "600 K": [668, 469, 273, 92], "900 K": [723, 524, 327, 138]}, "seebeck_coefficient_by_axis_microvolt_per_K": {"a": {"300 K": [632, 434, 241, 83], "600 K": [722, 524, 328, 146], "900 K": [774, 576, 378, 187]}, "b": {"300 K": [655, 457, 264, 108], "600 K": [756, 557, 361, 177], "900 K": [805, 607, 409, 216]}, "c": {"300 K": [653, 456, 267, 145], "600 K": [815, 618, 422, 245], "900 K": [874, 675, 477, 282]}}, "conductivity_over_relaxation_time_1e18_per_ohm_m_s": {"300 K": [0.016, 0.16, 1.6, 13], "600 K": [0.013, 0.13, 1.3, 11], "900 K": [0.01, 0.1, 0.99, 9.0]}, "conductivity_over_relaxation_time_by_axis_1e18_per_ohm_m_s": {"a": {"300 K": [0.038, 0.38, 3.7, 29], "600 K": [0.028, 0.28, 2.8, 23], "900 K": [0.021, 0.21, 2.0, 18]}, "b": {"300 K": [0.0077, 0.077, 0.78, 7.8], "600 K": [0.0073, 0.073, 0.73, 7.0], "900 K": [0.0062, 0.062, 0.62, 5.8]}, "c": {"300 K": [0.0023, 0.023, 0.23, 2.4], "600 K": [0.0028, 0.028, 0.28, 3.1], "900 K": [0.0032, 0.032, 0.32, 3.4]}}, "fermi_level_below_the_valence_band_top_eV": {"300 K": [-0.13, -0.07, 0.0, 0.1], "600 K": [-0.32, -0.2, -0.08, 0.07], "900 K": [-0.54, -0.36, -0.18, 0.02]}, "conductivity_mass_in_electron_masses": {"300 K": [1.8, 1.8, 1.8, 2.1], "600 K": [2.2, 2.2, 2.2, 2.5], "900 K": [2.8, 2.8, 2.9, 3.1]}, "seebeck_mass_in_electron_masses": {"300 K": [3.0, 3.0, 3.0, 3.2], "600 K": [3.3, 3.3, 3.3, 3.4], "900 K": [3.3, 3.3, 3.3, 3.4]}, "highest_power_factor_over_relaxation_time_1e10_W_per_m_K2_s": {"300 K": 12, "600 K": 29, "900 K": 38}, "doping_at_that_power_factor_per_cm3": {"300 K": 4e+20, "600 K": 1e+21, "900 K": 1e+21}, "seebeck_coefficient_at_that_power_factor_microvolt_per_K": {"300 K": 138, "600 K": 162, "900 K": 205}, "gap_of_these_bands_eV": 3.5}, "ground_state": {"method": "r²SCAN", "program": "dft", "energy_above_hull_meV_per_atom": 10, "magnetic_order": "none"}, "notes_on_the_results": {"notes": ["The bands are r²SCAN's, corrected by a fit to HSE06's own levels at 38 k-points. Near the edges the fit misses a point that is left out of it by about 4 meV, on average.", "The bands have a gap of 3.50 eV, against a gap of 2.83 eV in r²SCAN with spin–orbit coupling. HSE06 places f bands only roughly, so these results would be unreliable if the narrow f bands of La lay near a band edge, which this calculation doesn't tell.", "Within 0.3 eV of their top, the valence bands have maxima at the zone-boundary point k = (0, 0.5, 0) (one valley), at the zone-boundary point k = (0, 0.5, 0.5) (one valley, 0.10 eV lower), at the zone-boundary point k = (0, 0.5, 0) (one valley, 0.14 eV lower) and at the zone-boundary point k = (0, 0.5, 0) (one valley, 0.23 eV lower). Here k is in the reciprocal axes of the conventional cell. Valleys with a barrier of under 15 meV between them count as one.", "The highest power factor is sought among the dopings of 10¹⁷ to 10²¹ per cm³ that give the coefficient the carriers' own sign, and leave the Fermi level within 0.5 eV of the gap. At 600 and 900 K it is still rising at one of those limits."]}, "run_times": {"this_property": ["r²SCAN+SOC single point with band energies, 7 runs (16 atoms, 36 k-points): from 12 s (bands at 4 k-points) to 47 s (bands at 39 k-points) on 16 vCPUs (Intel Xeon), summing to 3.4 min.", "Gaussian-process model of a hybrid's correction to the bands, 3 runs: 2 to 3 s each on 4 vCPUs (Intel Xeon), summing to 8 s.", "HSE06+SOC single point with band energies, 3 runs (16 atoms, 3×3×3 k-mesh, light settings): from 3.9 min (bands at 12 k-points) to 6.7 min (bands at 9 k-points) on 16 vCPUs (Intel Xeon), summing to 16 min.", "BoltzTraP2, band interpolation and Boltzmann transport (16 atoms, 26 bands, 217 irreducible k-points): 7 s on 4 vCPUs (Intel Xeon).", "BoltzTraP2, band interpolation and search for valleys (16 atoms, 26 bands, 217 irreducible k-points): 3 s on 4 vCPUs (Intel Xeon).", "Together these used 5.2 vCPU-hours."]}}